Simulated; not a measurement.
{"property": "core-level binding energies and their shifts (XPS)", "surface": "bare β-Ga₂O₃(010)", "species": "AlMe2Cl (chlorodimethylaluminium), after a reaction on the surface. It is split into CH3AlCl (bonded to the surface's Ga and O) and CH3 (bonded to the surface's Ga). Within the adsorbate 1 Al–C bond opened. Within the slab 1 Ga–O bond opened.", "structure_from": "r²SCAN+rVV10 in our DFT code relaxed it, after a search with a learned potential. That search was for the whole adsorbate and met this product on the way, so other products may lie lower, and the barrier to it wasn't calculated. In that functional it lies at -5.13 eV from the clean slab and the free adsorbate.", "series": ["Core levels of the products of the adsorption of the methylaluminium chlorides on bare β-Ga₂O₃(010), changing the number of Cl", "Core levels of the products of the adsorption of compounds of Al on bare β-Ga₂O₃(010), changing the ligands", "Core levels of the products of the adsorption of AlMe2Cl on bare oxides, changing the oxide", "Core levels of the products of the adsorption of AlMe2Cl on β-Ga₂O₃(010), changing how the surface is ended"], "slab": "The slab was cut from the bulk crystal, with 6 planes, of which the lowest 2 are held. Its back is bare and relaxed. Here its cell has 48 Ga, 72 O, Al, 2 C, 6 H and Cl in all, on 1.37 nm², which makes 0.73 of the added species per nm². The clean face is metastable, as a rearranged form of a slab of 120 atoms lies about 1.2 eV lower in r²SCAN+rVV10.", "definition": "A binding energy is the energy that takes one electron out of that atom's core shell, with the other electrons relaxed and the nuclei held, as in the main line of an X-ray photoelectron spectrum (XPS). It counts from the clean face's vacuum level, with the substrate's own lines held where they are on the clean face, as spectra are aligned in practice. A measured spectrum counts from the sample's Fermi level, and so lies several eV lower, so it's the distances between the lines here, the substrate's included, that compare with one. A shift is this line less the other, so that a positive one is a higher binding energy. Its initial-state part is the change in the depth of the shell's Kohn–Sham level without a hole, and its final-state part is the rest, which is negative where the hole is better screened. Satellites, multiplets and vibrations are left out.", "method": "Plane-wave PAW DFT in VASP 6.6.1, in r²SCAN, HSE06 and PBEsol, all on that one structure, with a cutoff of 450 eV, real-space projectors, Gaussian smearing of 0.05 eV, the Γ point, and the Coulomb kernel cut off across the vacuum. The PAW files are Ga_d, O, Al_GW, C, H and Cl_GW. Each energy is the difference of two self-consistent total energies, with and without the hole (ΔSCF). The hole is spherical and has no spin, and the rest of the core is frozen. The runs have no spin. The electron leaves the slab. Our own classical correction turns the thin slab, with a hole in every cell, into a thick solid with one hole. It treats the hole as a charge in a layered dielectric (after Komsa and Pasquarello, Phys. Rev. Lett. 110, 095505, 2013), whose permittivity is the slab's own answer to a field in r²SCAN. With a hole the bands' fillings are held, with few or no empty bands, so VASP's warnings of too few bands and of their order are expected. The energy is minimised until a step gains under 3 meV, or for at most 16 steps (twice, if those still gain over 30), in PBEsol from the ground state's orbitals, and then in each other functional from the last one's. That aims at the state which grows out of the ground state, though where the hole pulls an empty level down, electrons can drift into it. Charges are Bader's, from critic2, and count the hole's own. They're only a rough guide to a shift, since a hole makes its atom's basin swell, and the border between two atoms of one element moves easily. So a species' gain of Bader electrons overstates what the hole draws from the slab, most of all where its atom is bonded to the surface. A bond here is a distance within about 0.4 Å of the sum of two covalent radii. For H that is 0.3 Å, so a line's fragment may be named without an H that bridges to the surface.", "scale": "The calculation gives only differences, so each functional is made to match one measured line of each element, which no shift depends on: Al 2p3/2 at 72.7 eV from the Fermi level in aluminium (as given by Preobrajenski et al., 2021), with HSE06 made to match r²SCAN on AlCl3 gas instead; Cl 2p3/2 at 207.39 eV in HCl gas (as given by Beach, 1985); C 1s at 290.84 eV in CH4 gas (as given by Wang and Chong, 2025); Ga 2p3/2 at 1116.4 eV from the Fermi level in gallium (as given by the X-Ray Data Booklet), with HSE06 made to match r²SCAN on GaMe3 gas instead; O 1s at 539.9 eV in H2O gas (as given by Ozaki et al., 2016). ", "known_errors": "Our lab check was on OH, water and small molecules on oxides, half of them on TiO₂. r²SCAN missed 14 measured shifts between two lines of one element in one sample by 0.30 eV on average, or 11% of their mean size (HSE06 by 0.31 eV and PBEsol by 0.29 eV), and by 1.1 at most, and had the right sign in 14 of the 14 of 0.2 eV or more. It missed 4 distances between lines of unlike elements by 0.34 eV on average, or 0.16% (HSE06 by 0.26 eV and PBEsol by 0.53 eV), and by 0.5 at most. That met our own marks. It had no case like this one, with such a species on this sort of substrate, so these values' errors may be larger. The scale of Al and Ga is set in a metallic crystal, and carries over to other materials less well. On such scales r²SCAN's binding energies of gases were off from measurements by -0.1 to +0.1 eV for Sn, -1.2 to -0.3 eV for Ti, -1.1 to -0.3 eV for Cr, +0.3 to +0.4 eV for Fe and +0.2 to +0.9 eV for Co (at most 0.3%), and no other element was tested. A distance between such a line and another element's has that error too, and shifts between like compounds should be surer. On the molecules by which we chose the PAW files, r²SCAN's shifts differed on average from those of all-electron PySCF, whose whole core relaxes, by 0.15 eV for Al (6%; 6 molecules; 0.09 eV in the final-state part alone), 0.09 eV for Cl (3%; 7 molecules; 0.03 eV in the final-state part alone), 0.05 eV for C (1%; 10 molecules; 0.03 eV in the final-state part alone), 0.04 eV for Ga (2%; 4 molecules; 0.29 eV in the final-state part alone) and 0.03 eV for O (2%; 8 molecules; 0.05 eV in the final-state part alone). In tests on a few insulators and semiconductors, a line moved by 0.03 eV on average and 0.16 at most with the holes twice as far apart, at the same coverage (21 holes, in PBEsol); by 0.03 eV on average and 0.10 at most with a thicker slab (9 holes, in PBEsol); by 0.01 eV on average and 0.08 at most with a finer k-mesh (15 holes, in PBEsol); by 0.03 eV on average and 0.13 at most with a cutoff of 600 eV and exact projectors (9 holes, in r²SCAN). Between our thin slabs of one compound, the distance of the substrate's own lines from each other varies by up to about 0.4 eV (0.7 in SrTiO₃). No shift of a surface species from a free molecule was checked against measurements, and such a one also has the error of the face's vacuum level. The lines are for this coverage, and include the field of the species in the other cells. In three PBEsol tests outside metals, a quarter of the coverage moved a line by 0.14 to 0.37 eV, or 14 to 27% of the species' change to the vacuum level. A line also depends on its structure: bonds 0.02 Å shorter moved one molecule's Hf 4f by 0.22 eV.", "substrate": {"about": "Its own lines are of a hole on one atom near the clean slab's middle, which is only 4 Å under its outermost atoms, moved by their initial-state shifts to the mean of that element's atoms there.", "binding_energy_eV": {"Ga 2p3/2": {"r²SCAN": 1123.11, "HSE06": 1123.21, "PBEsol": 1122.89}, "O 1s": {"r²SCAN": 536.34, "HSE06": 536.29, "PBEsol": 536.42}}, "standard_deviation_of_those_atoms'_levels_in_r²SCAN_eV": {"Ga": 0.11, "O": 0.21}, "electronic_permittivity_in_the_slab's_middle_in_r²SCAN": 4.0, "change_of_the_vacuum_level_from_the_clean_face's_in_r²SCAN_eV": -0.21}, "lines": [{"line": "Al 2p3/2", "atom": "Al1", "which_is": "Al in CH3AlCl, bonded to C and Cl, and to 2 O of the surface", "atoms_like_it_with_itself": 1, "bond_lengths_ang": {"C": [1.93], "Cl": [2.25], "surface O": [1.76, 1.82]}, "height_over_the_clean_face's_outermost_heavy_atom_ang": 1.3, "binding_energy_eV": {"r²SCAN": 80.05, "HSE06": 80.01, "PBEsol": 79.87}, "shifts": [{"from": "free AlMe2Cl's Al bonded to 2 C and Cl", "eV": {"r²SCAN": -0.41, "HSE06": -0.42, "PBEsol": -0.5}, "initial-state_part_in_r²SCAN_eV": 0.82, "final-state_part_in_r²SCAN_eV": -1.23}], "in_r²SCAN": {"bader_charge_without_and_with_the_hole_e": [2.38, 2.62], "species'_gain_of_bader_electrons_with_the_hole": 0.29, "correction_for_the_hole's_images_already_included_eV": 2.4}}, {"line": "Cl 2p3/2", "atom": "Cl2", "which_is": "Cl in CH3AlCl, bonded to Al, and to Ga of the surface", "atoms_like_it_with_itself": 1, "bond_lengths_ang": {"Al": [2.25], "surface Ga": [2.36]}, "height_over_the_clean_face's_outermost_heavy_atom_ang": 1.8, "binding_energy_eV": {"r²SCAN": 205.88, "HSE06": 205.88, "PBEsol": 205.82}, "shifts": [{"from": "free AlMe2Cl's Cl bonded to Al", "eV": {"r²SCAN": 0.53, "HSE06": 0.55, "PBEsol": 0.45}, "initial-state_part_in_r²SCAN_eV": 1.99, "final-state_part_in_r²SCAN_eV": -1.46}], "in_r²SCAN": {"bader_charge_without_and_with_the_hole_e": [-0.72, 0.01], "species'_gain_of_bader_electrons_with_the_hole": 0.22, "correction_for_the_hole's_images_already_included_eV": 2.4}}, {"line": "C 1s", "atom": "C3", "which_is": "C in CH3, bonded to 3 H, and to Ga of the surface", "atoms_like_it_with_itself": 1, "bond_lengths_ang": {"H": [1.09, 1.09, 1.09], "surface Ga": [1.94]}, "height_over_the_clean_face's_outermost_heavy_atom_ang": 1.8, "binding_energy_eV": {"r²SCAN": 289.12, "HSE06": 289.11, "PBEsol": 289.21}, "shifts": [{"from": "free AlMe2Cl's C bonded to 3 H and Al", "eV": {"r²SCAN": -0.79, "HSE06": -0.83, "PBEsol": -0.79}, "initial-state_part_in_r²SCAN_eV": 0.61, "final-state_part_in_r²SCAN_eV": -1.4}], "in_r²SCAN": {"bader_charge_without_and_with_the_hole_e": [-0.43, -1.25], "species'_gain_of_bader_electrons_with_the_hole": 0.4, "correction_for_the_hole's_images_already_included_eV": 2.43}}, {"line": "C 1s", "atom": "C4", "which_is": "C in CH3AlCl, bonded to 3 H and Al", "atoms_like_it_with_itself": 1, "bond_lengths_ang": {"H": [1.09, 1.09, 1.1], "Al": [1.93]}, "height_over_the_clean_face's_outermost_heavy_atom_ang": 2.7, "binding_energy_eV": {"r²SCAN": 289.3, "HSE06": 289.34, "PBEsol": 289.39}, "shifts": [{"from": "free AlMe2Cl's C bonded to 3 H and Al", "eV": {"r²SCAN": -0.61, "HSE06": -0.6, "PBEsol": -0.6}, "initial-state_part_in_r²SCAN_eV": 0.37, "final-state_part_in_r²SCAN_eV": -0.98}], "in_r²SCAN": {"bader_charge_without_and_with_the_hole_e": [-0.78, -1.4], "species'_gain_of_bader_electrons_with_the_hole": 0.13, "correction_for_the_hole's_images_already_included_eV": 2.62}}, {"line": "Ga 2p3/2", "atom": "Ga5", "which_is": "surface Ga bonded to 3 O, and to C of the species", "atoms_like_it_with_itself": 1, "bond_lengths_ang": {"O": [1.87, 1.89, 1.95], "species C": [1.94]}, "height_over_the_clean_face's_outermost_heavy_atom_ang": 0.1, "binding_energy_eV": {"r²SCAN": 1122.84, "HSE06": 1122.89, "PBEsol": 1122.71}, "shifts": [{"from": "the substrate's own line", "eV": {"r²SCAN": -0.26, "HSE06": -0.32, "PBEsol": -0.19}, "initial-state_part_in_r²SCAN_eV": -0.16, "final-state_part_in_r²SCAN_eV": -0.1}], "in_r²SCAN": {"bader_charge_without_and_with_the_hole_e": [1.67, 2.03], "correction_for_the_hole's_images_already_included_eV": 2.26}}, {"line": "O 1s", "atom": "O6", "which_is": "surface O bonded to 2 Ga, and to Al of the species", "atoms_like_it_with_itself": 1, "bond_lengths_ang": {"Ga": [1.9, 1.95], "species Al": [1.76]}, "height_over_the_clean_face's_outermost_heavy_atom_ang": 0.0, "binding_energy_eV": {"r²SCAN": 536.8, "HSE06": 536.76, "PBEsol": 536.84}, "shifts": [{"from": "the substrate's own line", "eV": {"r²SCAN": 0.46, "HSE06": 0.46, "PBEsol": 0.42}, "initial-state_part_in_r²SCAN_eV": 0.26, "final-state_part_in_r²SCAN_eV": 0.2}], "in_r²SCAN": {"bader_charge_without_and_with_the_hole_e": [-1.44, -0.86], "correction_for_the_hole's_images_already_included_eV": 2.25}}, {"line": "O 1s", "atom": "O7", "which_is": "surface O bonded to 2 Ga, and to Al of the species", "atoms_like_it_with_itself": 1, "bond_lengths_ang": {"Ga": [1.88, 1.91], "species Al": [1.82]}, "height_over_the_clean_face's_outermost_heavy_atom_ang": 0.4, "binding_energy_eV": {"r²SCAN": 537.79, "HSE06": 537.79, "PBEsol": 537.8}, "shifts": [{"from": "the substrate's own line", "eV": {"r²SCAN": 1.45, "HSE06": 1.5, "PBEsol": 1.38}, "initial-state_part_in_r²SCAN_eV": 1.34, "final-state_part_in_r²SCAN_eV": 0.11}], "in_r²SCAN": {"bader_charge_without_and_with_the_hole_e": [-1.4, -0.85], "correction_for_the_hole's_images_already_included_eV": 2.24}}, {"line": "Ga 2p3/2", "atom": "Ga8", "which_is": "surface Ga bonded to 3 O, and to Cl of the species", "atoms_like_it_with_itself": 1, "bond_lengths_ang": {"O": [1.75, 1.83, 1.87], "species Cl": [2.36]}, "height_over_the_clean_face's_outermost_heavy_atom_ang": -0.2, "binding_energy_eV": {"r²SCAN": 1123.25, "HSE06": 1123.33, "PBEsol": 1123.06}, "shifts": [{"from": "the substrate's own line", "eV": {"r²SCAN": 0.14, "HSE06": 0.11, "PBEsol": 0.17}, "initial-state_part_in_r²SCAN_eV": 0.22, "final-state_part_in_r²SCAN_eV": -0.08}], "in_r²SCAN": {"bader_charge_without_and_with_the_hole_e": [1.82, 2.19], "correction_for_the_hole's_images_already_included_eV": 2.21}}, {"line": "Ga 2p3/2", "atom": "Ga9", "which_is": "surface Ga bonded to 5 O", "atoms_like_it_with_itself": 1, "bond_lengths_ang": {"O": [1.84, 1.9, 1.92, 1.99, 2.11]}, "height_over_the_clean_face's_outermost_heavy_atom_ang": -1.7, "binding_energy_eV": {"r²SCAN": 1123.59, "HSE06": 1123.72, "PBEsol": 1123.34}, "shifts": [{"from": "the substrate's own line", "eV": {"r²SCAN": 0.48, "HSE06": 0.51, "PBEsol": 0.44}, "initial-state_part_in_r²SCAN_eV": 0.51, "final-state_part_in_r²SCAN_eV": -0.03}], "in_r²SCAN": {"bader_charge_without_and_with_the_hole_e": [1.94, 2.31], "correction_for_the_hole's_images_already_included_eV": 2.11}}], "agreement_of_the_functionals": {"shifts_whose_sign_they_agree_on": 9, "shifts_whose_sign_they_disagree_on": 0, "their_mean_span": "0.07 eV, or 13% of the shifts' mean size"}, "clean_face's_top_atoms'_binding_energies_in_r²SCAN_eV": ["O bonded to 2 Ga, 0.0 Å deep: 535.48", "Ga bonded to 3 O, 0.4 Å deep: 1123.61", "O bonded to 3 Ga, 0.0 Å deep: 536.66", "Ga bonded to 4 O, 0.4 Å deep: 1123.31", "Ga bonded to 6 O, 1.5 Å deep: 1123.10", "O bonded to 4 Ga, 1.7 Å deep: 536.50", "Ga bonded to 4 O, 1.5 Å deep: 1122.93", "O bonded to 3 Ga, 1.7 Å deep: 536.18"], "structure": {"about": "In Å, with z along the outward normal. The atoms with lines are numbered, and the rest of the species and the slab's nearest atoms follow.", "cell_ang": [[11.595, 0.0, 0.0], [-2.913, 11.854, 0.0], [0.0, 0.0, 22.0]], "atoms": ["Al1 0.00 0.00 0.00", "Cl2 0.57 -2.10 0.55", "C3 -3.14 -1.94 0.55", "C4 -0.42 1.20 1.44", "Ga5 -2.92 -1.06 -1.16", "O6 -1.17 -0.20 -1.31", "O7 1.52 0.46 -0.88", "Ga8 0.06 -3.28 -1.43", "Ga9 -0.28 -0.20 -2.99", "H 0.35 1.22 2.22", "H -1.37 0.95 1.93", "H -0.52 2.23 1.06", "H -4.20 -2.02 0.78", "H -2.68 -1.34 1.34", "H -2.69 -2.93 0.55", "O -1.47 -4.12 -1.33", "O 1.55 -4.32 -1.41", "O -1.39 -0.15 -4.45", "O 0.09 -2.08 -2.87", "O -4.27 0.20 -1.45", "Ga 2.99 -0.41 -1.65", "O -2.89 -2.03 -2.78", "Ga 1.50 2.20 -1.66", "O 0.08 1.76 -2.87", "O 1.29 -0.01 -4.39", "O 2.83 1.75 -2.92", "O -4.21 -4.40 -1.29", "Ga -0.12 -0.18 -5.89", "Ga 0.02 -3.10 -4.45", "O 1.54 -7.89 -1.30", "Ga -2.65 -3.97 -2.72", "Ga -2.97 -1.10 -4.39", "O 4.64 -0.03 -1.27", "Ga 1.43 -6.15 -1.72", "Ga 1.57 1.94 -4.52", "O 0.12 -6.07 -3.06", "O 2.74 -1.86 -2.75", "O -2.92 1.93 -3.08", "Ga -5.75 -3.55 -1.65"]}, "run_times": ["the ground state of a slab in VASP, in PBEsol and then r²SCAN and then HSE06, with its answer to a field (130 atoms): 3,492 s on 16 vCPUs (AMD EPYC).", "a core hole of a slab in VASP, in PBEsol and then r²SCAN and then HSE06, 9 runs (130 atoms): 1,739 to 3,471 s each on 16 vCPUs (AMD EPYC, Intel Xeon)."]}